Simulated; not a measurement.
{"formula": "RbH2PO4", "space_group": "I-42d", "property": "the elastic constants, and the bulk, shear and Young's moduli", "method": {"name": "small strains, starting from the crystal as relaxed in AM05", "program": "VASP 6.6.1", "run_in": "AM05", "as_run": ["VASP strained the relaxed crystal, in AM05."], "in_general": "The cell is strained slightly along each independent direction, its atoms are relaxed, and the elastic constants are read from the stresses, in the ground state's own method and magnetic order. The moduli are Hill's means for a dense polycrystal at 0 K. They say how a perfect crystal gives at first, and nothing of when it yields or breaks. Our DFT code, VASP or ABINIT gives the forces and stresses, and our own scripts fit the constants to them. Outside our DFT code they also relax the atoms, and they correct VASP's stress for its cutoff.", "caveats": ["In the real crystal, the H of each of the shortest hydrogen bonds lies in one of two places at random. Here it lies midway between them."]}, "notes": ["VASP strained the relaxed crystal, in AM05."], "caution": "Some of these results are doubtful; see the notes after them.", "structure": {"cell": {"a": 7.692, "c": 7.318}, "sites": [["Rb", "4a", 0, 0, 0], ["H", "8d", 0.3691, 0.25, 0.125], ["P", "4b", 0, 0, 0.5], ["O", "16e", 0.0934, 0.6365, 0.8715]], "relaxed_in": "AM05", "starting_structure": "a calculated one from the Materials Project"}, "values": {"bulk_modulus_in_GPa": null, "shear_modulus_in_GPa": null, "Young's_modulus_in_GPa": null}, "notes_on_the_results": {"notes": ["Stiffness: no reliable result. Two cells with opposite strains lie on average 1.37 meV per atom lower than they would if their stress were linear in the strain, so the stresses give no reliable elastic constants. That happens where the atoms are about to shift off their places, and any strain of that kind tips them.", "A linear fit to the stresses all the same gives, in GPa, C₁₁ = 84.4, C₁₂ = −28.5, C₁₃ = 13.8, C₃₃ = 46.6, C₄₄ = 10.4, C₆₆ = 0.7 (atoms relaxed under strains of about 1%, x along a and y in the plane of a and b). Hill's mean of those gives a bulk modulus of 23.7 GPa and a shear modulus of 10.9 GPa. These numbers may be far off, and don't count as results."]}, "run_times": {"this_calculation": ["The learned potential PET-OMat, finite-difference Hessian to precondition DFT's relaxation, 5 runs (16 atoms): 9 to 15 s each on 4 vCPUs (Intel Xeon), summing to 60 s.", "VASP, AM05 relaxation in a fixed cell for the elastic constants, 5 runs (16 atoms, 5×5×5 k-mesh): from 79 s (2 steps) to 23 min (15 steps) on 32 vCPUs (Intel Xeon), summing to 41 min.", "Together these used 22 vCPU-hours."]}}